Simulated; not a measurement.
{"series": "Ions by the loss of Me from MMe(OH)2, in the gas", "what_changes": "the central atom, M", "about": "These values are gathered from the members' own records, and the series may have further members that aren't given here. A pair of members is compared in the methods that have both. The methods disagree on it if two put it in opposite orders, each by more than any stated margin, and it's otherwise too close to tell if one is within that margin. Signs are counted likewise. A percentage is null where the mean size is within the margin. Agreement between methods doesn't show that they're right.", "quantities": [{"quantity": "the threshold at 0 K of dissociative attachment, with the electron on what is lost, in eV", "methods_and_checks": ["A threshold is the least energy that an electron has to bring for the parts at rest, with no barrier or resonance calculated, and a negative one means that the step gives out energy. Single points in PySCF, in a triple-zeta basis with diffuse functions (quadruple zeta for CCSD(T)), on ωB97X-D3(BJ) structures, with a shared spin–orbit shift and, unless the value is vertical, zero-point energy. A member may never have been made. Each ion has the lowest form that any start reached. Other isomers weren't searched for, and may lie lower. Thresholds of attachment aren't checked against measurements."], "members": [{"member": "e⁻ + BMe(OH)2 → B(OH)2 + CH3⁻", "ωB97M-V": 4.51, "PBE0-D3(BJ)": 4.44, "r²SCAN-D4": 4.28, "B2GP-PLYP-D3(BJ)": 4.45, "CCSD(T)": 4.42}, {"member": "e⁻ + AlMe(OH)2 → Al(OH)2 + CH3⁻", "ωB97M-V": 3.65, "PBE0-D3(BJ)": 3.52, "r²SCAN-D4": 3.42, "B2GP-PLYP-D3(BJ)": 3.57, "CCSD(T)": 3.54}, {"member": "e⁻ + GaMe(OH)2 → Ga(OH)2 + CH3⁻", "ωB97M-V": 3.19, "PBE0-D3(BJ)": 3.21, "r²SCAN-D4": 3.09, "B2GP-PLYP-D3(BJ)": 3.25, "CCSD(T)": 3.24}, {"member": "e⁻ + InMe(OH)2 → In(OH)2 + CH3⁻", "ωB97M-V": 2.64, "PBE0-D3(BJ)": 2.61, "r²SCAN-D4": 2.47, "B2GP-PLYP-D3(BJ)": 2.64, "CCSD(T)": 2.64}, {"member": "e⁻ + SiMe(OH)2 → Si(OH)2 + CH3⁻", "ωB97M-V": 1.53, "PBE0-D3(BJ)": 1.93, "r²SCAN-D4": 1.96, "B2GP-PLYP-D3(BJ)": 1.75, "CCSD(T)": 1.62}, {"member": "e⁻ + GeMe(OH)2 → Ge(OH)2 + CH3⁻", "ωB97M-V": 0.88, "PBE0-D3(BJ)": 1.14, "r²SCAN-D4": 1.11, "B2GP-PLYP-D3(BJ)": 1.01, "CCSD(T)": 0.91}, {"member": "e⁻ + SnMe(OH)2 → Sn(OH)2 + CH3⁻", "ωB97M-V": 0.74, "PBE0-D3(BJ)": 0.9, "r²SCAN-D4": 0.87, "B2GP-PLYP-D3(BJ)": 0.73, "CCSD(T)": 0.68}], "agreement": {"margin": 0.05, "all methods": {"on_each_member's_sign": {"agree": 7, "disagree": 0}, "on_each_pair's_order": {"agree": 21, "disagree": 0}}, "PBE0-D3(BJ) against ωB97M-V": {"on_each_member's_sign": {"agree": 7, "disagree": 0}, "on_each_pair's_order": {"agree": 21, "disagree": 0}, "mean_difference": 0.0871, "mean_absolute_difference_as_percent_of_the_mean_size": 6.2, "mean_absolute_difference_in_changes_between_members_as_percent_of_their_mean_size": 13.2}, "r²SCAN-D4 against ωB97M-V": {"on_each_member's_sign": {"agree": 7, "disagree": 0}, "on_each_pair's_order": {"agree": 21, "disagree": 0}, "mean_difference": 0.00857, "mean_absolute_difference_as_percent_of_the_mean_size": 8.9, "mean_absolute_difference_in_changes_between_members_as_percent_of_their_mean_size": 17.3}, "B2GP-PLYP-D3(BJ) against ωB97M-V": {"on_each_member's_sign": {"agree": 7, "disagree": 0}, "on_each_pair's_order": {"agree": 21, "disagree": 0}, "mean_difference": 0.0371, "mean_absolute_difference_as_percent_of_the_mean_size": 3.3, "mean_absolute_difference_in_changes_between_members_as_percent_of_their_mean_size": 7.3}, "CCSD(T) against ωB97M-V": {"on_each_member's_sign": {"agree": 7, "disagree": 0}, "on_each_pair's_order": {"agree": 21, "disagree": 0}, "mean_difference": -0.0129, "mean_absolute_difference_as_percent_of_the_mean_size": 2.5, "mean_absolute_difference_in_changes_between_members_as_percent_of_their_mean_size": 5.2}}}, {"quantity": "the threshold at 0 K of dissociative ionisation, in eV", "methods_and_checks": ["A threshold is the least energy that an electron has to bring for the parts at rest, with no barrier or resonance calculated, and a negative one means that the step gives out energy. Single points in PySCF, in a triple-zeta basis with diffuse functions (quadruple zeta for CCSD(T)), on ωB97X-D3(BJ) structures, with a shared spin–orbit shift and, unless the value is vertical, zero-point energy. A member may never have been made. Each ion has the lowest form that any start reached. Other isomers weren't searched for, and may lie lower. The check that follows covers only the members that are marked as within it. On 16 measured thresholds of dissociative ionisation (of halomethanes, three hydrides and three carbonyls), ωB97M-V is off by a mean of 0.25 eV (2.1%), which passes the limit of 3% that was set beforehand, as do its trends."], "members": [{"member": "e⁻ + BMe(OH)2 → B(OH)2⁺ + CH3 + 2 e⁻", "ωB97M-V": 11.2, "PBE0-D3(BJ)": 11.22, "r²SCAN-D4": 11.06, "B2GP-PLYP-D3(BJ)": 11.14, "CCSD(T)": 11.29}, {"member": "e⁻ + AlMe(OH)2 → Al(OH)2⁺ + CH3 + 2 e⁻", "note": "Al(OH)2⁺ keeps 2 imaginary modes, of up to 89i cm⁻¹, which pushing the atoms that way didn't remove.", "ωB97M-V": 10.84, "PBE0-D3(BJ)": 10.83, "r²SCAN-D4": 10.71, "B2GP-PLYP-D3(BJ)": 10.75, "CCSD(T)": 10.84}, {"member": "e⁻ + GaMe(OH)2 → Ga(OH)2⁺ + CH3 + 2 e⁻", "ωB97M-V": 11.02, "PBE0-D3(BJ)": 10.94, "r²SCAN-D4": 10.87, "B2GP-PLYP-D3(BJ)": 10.94, "CCSD(T)": 11.06}, {"member": "e⁻ + InMe(OH)2 → In(OH)2⁺ + CH3 + 2 e⁻", "ωB97M-V": 10.38, "PBE0-D3(BJ)": 10.26, "r²SCAN-D4": 10.14, "B2GP-PLYP-D3(BJ)": 10.31, "CCSD(T)": 10.4}, {"member": "e⁻ + SiMe(OH)2 → Si(OH)2⁺ + CH3 + 2 e⁻", "ωB97M-V": 10.7, "PBE0-D3(BJ)": 10.8, "r²SCAN-D4": 10.62, "B2GP-PLYP-D3(BJ)": 10.69, "CCSD(T)": 10.81}, {"member": "e⁻ + GeMe(OH)2 → Ge(OH)2⁺ + CH3 + 2 e⁻", "ωB97M-V": 10.65, "PBE0-D3(BJ)": 10.64, "r²SCAN-D4": 10.5, "B2GP-PLYP-D3(BJ)": 10.64, "CCSD(T)": 10.75}, {"member": "e⁻ + SnMe(OH)2 → Sn(OH)2⁺ + CH3 + 2 e⁻", "ωB97M-V": 10.26, "PBE0-D3(BJ)": 10.16, "r²SCAN-D4": 10.01, "B2GP-PLYP-D3(BJ)": 10.18, "CCSD(T)": 10.3}], "agreement": {"margin": 0.05, "all methods": {"on_each_member's_sign": {"agree": 7, "disagree": 0}, "on_each_pair's_order": {"agree": 19, "disagree": 0, "too_close_to_tell": 2}}, "PBE0-D3(BJ) against ωB97M-V": {"on_each_member's_sign": {"agree": 7, "disagree": 0}, "on_each_pair's_order": {"agree": 19, "disagree": 0, "too_close_to_tell": 2}, "mean_difference": -0.0286, "mean_absolute_difference_as_percent_of_the_mean_size": 0.6, "mean_absolute_difference_in_changes_between_members_as_percent_of_their_mean_size": 22.6}, "r²SCAN-D4 against ωB97M-V": {"on_each_member's_sign": {"agree": 7, "disagree": 0}, "on_each_pair's_order": {"agree": 20, "disagree": 0, "too_close_to_tell": 1}, "mean_difference": -0.163, "mean_absolute_difference_as_percent_of_the_mean_size": 1.5, "mean_absolute_difference_in_changes_between_members_as_percent_of_their_mean_size": 17.2}, "B2GP-PLYP-D3(BJ) against ωB97M-V": {"on_each_member's_sign": {"agree": 7, "disagree": 0}, "on_each_pair's_order": {"agree": 20, "disagree": 0, "too_close_to_tell": 1}, "mean_difference": -0.0571, "mean_absolute_difference_as_percent_of_the_mean_size": 0.5, "mean_absolute_difference_in_changes_between_members_as_percent_of_their_mean_size": 9.3}, "CCSD(T) against ωB97M-V": {"on_each_member's_sign": {"agree": 7, "disagree": 0}, "on_each_pair's_order": {"agree": 19, "disagree": 0, "too_close_to_tell": 2}, "mean_difference": 0.0571, "mean_absolute_difference_as_percent_of_the_mean_size": 0.5, "mean_absolute_difference_in_changes_between_members_as_percent_of_their_mean_size": 12.6}}}, {"quantity": "the threshold at 0 K of dissociative attachment, with the electron on what remains, in eV", "methods_and_checks": ["A threshold is the least energy that an electron has to bring for the parts at rest, with no barrier or resonance calculated, and a negative one means that the step gives out energy. Single points in PySCF, in a triple-zeta basis with diffuse functions (quadruple zeta for CCSD(T)), on ωB97X-D3(BJ) structures, with a shared spin–orbit shift and, unless the value is vertical, zero-point energy. A member may never have been made. Each ion has the lowest form that any start reached. Other isomers weren't searched for, and may lie lower. Thresholds of attachment aren't checked against measurements."], "members": [{"member": "e⁻ + BMe(OH)2 → B(OH)2⁻ + CH3", "ωB97M-V": 4.0, "PBE0-D3(BJ)": 4.04, "r²SCAN-D4": 3.87, "B2GP-PLYP-D3(BJ)": 4.0, "CCSD(T)": 3.91}, {"member": "e⁻ + AlMe(OH)2 → Al(OH)2⁻ + CH3", "ωB97M-V": 2.2, "PBE0-D3(BJ)": 2.13, "r²SCAN-D4": 2.07, "B2GP-PLYP-D3(BJ)": 2.19, "CCSD(T)": 2.13}, {"member": "e⁻ + GaMe(OH)2 → Ga(OH)2⁻ + CH3", "ωB97M-V": 1.15, "PBE0-D3(BJ)": 1.19, "r²SCAN-D4": 1.03, "B2GP-PLYP-D3(BJ)": 1.18, "CCSD(T)": 1.19}, {"member": "e⁻ + InMe(OH)2 → In(OH)2⁻ + CH3", "ωB97M-V": 0.29, "PBE0-D3(BJ)": 0.26, "r²SCAN-D4": 0.07, "B2GP-PLYP-D3(BJ)": 0.18, "CCSD(T)": 0.22}, {"member": "e⁻ + GeMe(OH)2 → Ge(OH)2⁻ + CH3", "ωB97M-V": 0.9, "PBE0-D3(BJ)": 0.92, "r²SCAN-D4": 0.8, "B2GP-PLYP-D3(BJ)": 0.92, "CCSD(T)": 0.91}, {"member": "e⁻ + SnMe(OH)2 → Sn(OH)2⁻ + CH3", "ωB97M-V": 0.28, "PBE0-D3(BJ)": 0.26, "r²SCAN-D4": 0.14, "B2GP-PLYP-D3(BJ)": 0.2, "CCSD(T)": 0.21}], "agreement": {"margin": 0.05, "all methods": {"on_each_member's_sign": {"agree": 6, "disagree": 0}, "on_each_pair's_order": {"agree": 14, "disagree": 0, "too_close_to_tell": 1}}, "PBE0-D3(BJ) against ωB97M-V": {"on_each_member's_sign": {"agree": 6, "disagree": 0}, "on_each_pair's_order": {"agree": 14, "disagree": 0, "too_close_to_tell": 1}, "mean_difference": -0.00333, "mean_absolute_difference_as_percent_of_the_mean_size": 2.5, "mean_absolute_difference_in_changes_between_members_as_percent_of_their_mean_size": 3.3}, "r²SCAN-D4 against ωB97M-V": {"on_each_member's_sign": {"agree": 6, "disagree": 0}, "on_each_pair's_order": {"agree": 14, "disagree": 0, "too_close_to_tell": 1}, "mean_difference": -0.14, "mean_absolute_difference_as_percent_of_the_mean_size": 9.5, "mean_absolute_difference_in_changes_between_members_as_percent_of_their_mean_size": 2.7}, "B2GP-PLYP-D3(BJ) against ωB97M-V": {"on_each_member's_sign": {"agree": 6, "disagree": 0}, "on_each_pair's_order": {"agree": 14, "disagree": 0, "too_close_to_tell": 1}, "mean_difference": -0.025, "mean_absolute_difference_as_percent_of_the_mean_size": 2.8, "mean_absolute_difference_in_changes_between_members_as_percent_of_their_mean_size": 4.1}, "CCSD(T) against ωB97M-V": {"on_each_member's_sign": {"agree": 6, "disagree": 0}, "on_each_pair's_order": {"agree": 14, "disagree": 0, "too_close_to_tell": 1}, "mean_difference": -0.0417, "mean_absolute_difference_as_percent_of_the_mean_size": 4.0, "mean_absolute_difference_in_changes_between_members_as_percent_of_their_mean_size": 3.6}}}]}